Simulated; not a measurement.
{"formula": "Ba2Mn2Bi2O", "space_group": "P6_3/mmc", "property": "Bader charges", "method": {"name": "r²SCAN+rVV10, with Bader's analysis of the density", "program": "our DFT code", "known_error": "In our tests on over 100 crystals, our DFT code's and VASP's mean charges of an element differed by 0.01 e in the median, and by about 0.3 e at most, in perchlorates, where our DFT code's match a calculation with all the electrons."}, "notes": ["Sites are numbered by element in the order of the structure's list, and are given only where an element's atoms differ by 0.05 e or more.", "A Bader charge is not an oxidation state: in a salt it's usually smaller, and in an alloy it also counts how the atoms share the space.", "Our own script averages the atoms' charges, and gives any maximum of the density on a bond between two like atoms of a non-metal or metalloid to those atoms.", "The values leave out spin–orbit coupling.", "The remaining notes are on the crystal's structure and ground state.", "Without spin–orbit coupling, the gap in r²SCAN+rVV10 of a compound of Pb, Bi or Po can be far wider than the real one, as it is in PbTe and Bi₂Te₃.", "With spin–orbit coupling a gap in r²SCAN+rVV10 is usually too narrow, so it needn't be nearer the real one than the gap without.", "r²SCAN+rVV10 can choose the wrong magnetic order, or give one to a crystal that really has none."], "caution": "The crystal's structure or ground state is in some doubt; see the notes after the results.", "structure": {"cell": {"a": 4.787, "c": 19.991}, "sites": [["Ba", "2a", 0, 0, 0], ["Ba", "2b", 0, 0, 0.25], ["Mn", "4f", "1/3", "2/3", 0.1522], ["Bi", "4f", "1/3", "2/3", 0.6137], ["O", "2c", "1/3", "2/3", 0.25]], "relaxed_in": "r²SCAN+rVV10", "starting_structure": "a measured one from the Crystallography Open Database"}, "values": {"mean_charges_e": {"Ba": 1.34, "Mn": 0.78, "Bi": -1.43, "O": -1.39}, "charges_of_unlike_sites_e": {"Ba1": 1.3, "Ba2": 1.37}, "mean_basin_volumes_Å3": {"Ba": 28.1, "Mn": 17.1, "Bi": 46.7, "O": 14.7}}, "ground_state": {"method": "r²SCAN+rVV10", "program": "our DFT code", "energy_above_hull_meV_per_atom": 0, "magnetic_order": "antiferromagnetic"}, "notes_on_the_results": {"notes": ["The remaining notes are on the crystal's structure and ground state.", "In its magnetic order, a distortion strains the crystal by up to 0.4% and shifts atoms by up to 0.02 Å, which is averaged out in the structure that is given.", "The ground state's band edges weren't searched for again with spin–orbit coupling, so its gap with that may be too wide."]}, "run_times": {"this_property": ["Our DFT code, r²SCAN+rVV10 single point with Bader charges (28 atoms, 48 k-points, spin-polarised): 66 s on 16 vCPUs (AMD EPYC)."]}}